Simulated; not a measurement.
{"formula": "Rb3ThF7", "space_group": "Cm", "property": "Bader charges", "method": {"name": "r²SCAN, with Bader's analysis of the density", "program": "our DFT code", "known_error": "In our tests on over 100 crystals, our DFT code's and VASP's mean charges of an element differed by 0.01 e in the median, and by about 0.3 e at most, in perchlorates, where our DFT code's match a calculation with all the electrons."}, "notes": ["A Bader charge is not an oxidation state: in a salt it's usually smaller, and in an alloy it also counts how the atoms share the space.", "Our own script averages the atoms' charges, and gives any maximum of the density on a bond between two like atoms of a non-metal or metalloid to those atoms.", "The values leave out spin–orbit coupling.", "The remaining notes are on the crystal's structure and ground state.", "The gap of a halide in r²SCAN is typically 25 to 35% too narrow, by our tests.", "With spin–orbit coupling a gap in r²SCAN is usually too narrow, so it needn't be nearer the real one than the gap without."], "values": {"mean_charges_e": {"Rb": 0.91, "Th": 2.98, "F": -0.82}, "mean_basin_volumes_Å3": {"Rb": 26.2, "Th": 18.0, "F": 17.6}}, "structure": {"cell": {"a": 9.103, "b": 8.677, "c": 7.463, "beta": 124.68}, "sites": [["Rb", "2a", 0, 0, 0], ["Rb", "4b", 0.0039, 0.2657, 0.5176], ["Th", "2a", 0.4567, 0, 0.983], ["F", "2a", 0.148, 0, 0.7617], ["F", "2a", 0.3658, 0, 0.2139], ["F", "2a", 0.6395, 0, 0.8631], ["F", "4b", 0.1331, 0.3143, 0.2313], ["F", "4b", 0.372, 0.2186, 0.7741]], "relaxed_in": "r²SCAN", "starting_structure": "a calculated one from the Alexandria database"}, "ground_state": {"method": "r²SCAN", "program": "our DFT code", "energy_above_hull_meV_per_atom": 26, "magnetic_order": "none"}, "notes_on_the_results": {"notes": ["The basins leave out 9% of the cell, where the density is under 0.001 electrons per bohr³."]}, "run_times": {"this_property": ["Our DFT code, r²SCAN single point with Bader charges (11 atoms, 180 k-points): 38 s on 4 vCPUs (Intel Xeon)."]}}